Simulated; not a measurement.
{"formula": "Ti5Co4Zn", "space_group": "P4/mmm", "property": "magnetocrystalline anisotropy and orbital moments", "method": {"name": "r²SCAN with spin–orbit coupling, in the projected form, by second variation, summed by tetrahedra", "program": "dft", "known_error": "On 20 ferromagnetic metals in our tests, given their measured structures and orders, it had the measured easy direction for 16 and the anisotropy constant within a factor of two for 10, but another order can reverse its sign. r²SCAN has no unique form for spins that can tilt. On 60 random magnets with small cells, in the DFT code but with smearing, older PAW data and coarser k-meshes, the spin–orbit part in its multicollinear form, which we trust less, differed from the projected form's by a median of 21%, and had the other sign for 6. In the projected form, second variation came within 10% of self-consistent runs for 56 of the 58 of those that had both."}, "notes": ["The anisotropy is for 0 K, and includes the dipolar energy. We haven't tested the orbital moments against measurements.", "The remaining notes are on the crystal's structure and ground state.", "r²SCAN puts the magnetic metals Cr, Fe and Co too low in energy beside many of their compounds, so one that has been made can seem unstable, most of all where that element is among its competing phases.", "r²SCAN can give a metal moments that are too large, or that the real one lacks, and can choose the wrong order."], "caution": "Some of these results are doubtful; see the notes after them.", "values": {"anisotropy_constant_MJ_per_m3": -0.066, "anisotropy_energy_meV_per_magnetic_atom": -0.014, "easy_plane_at_right_angles_to": "c", "direction_is_clear_of_the_k_point_error": true, "orbital_moments_μB": {"spins along c": {"Ti1": -0.013, "Ti2": -0.011, "Co1": 0.044, "Co2": 0.042}, "spins along a": {"Ti1": -0.012, "Ti2": -0.011, "Co1": 0.043, "Co2": 0.043}}}, "structure": {"cell": {"a": 3, "c": 15.26}, "sites": [["Ti", "1a", 0, 0, 0], ["Ti", "2g", 0, 0, 0.1951], ["Ti", "2g", 0, 0, 0.3897], ["Co", "2h", 0.5, 0.5, 0.0973], ["Co", "2h", 0.5, 0.5, 0.2927], ["Zn", "1d", 0.5, 0.5, 0.5]], "relaxed_in": "r²SCAN", "starting_structure": "a calculated one from the Alexandria database"}, "ground_state": {"method": "r²SCAN", "program": "dft", "energy_above_hull_meV_per_atom": 15, "magnetic_order": "antiferromagnetic"}, "notes_on_the_results": {"notes": ["In the calculated order, spins are parallel out to 6.00 Å, and opposed in all of the Co2–Co2 pairs at 6.33 Å and in none of the Co1–Co2 pairs at 6.66 Å. An element's sites are numbered as they come in the structure. The real crystal's pattern can be another.", "Spin–orbit coupling is added to the collinear state by second variation. In r²SCAN the spin moments within atomic spheres are Ti1 ±0.32, Ti2 ±0.28, Ti3 ±0.25, Co1 ±1.42, Co2 ±1.43 μB. The magnetic atoms are taken to be those of Co1 and Co2.", "The spins lie in the plane at right angles to c. Along c they cost 0.0142 meV per magnetic atom more, so K = −0.066 MJ/m³, to within about 0.006 from the k-points and how they are summed.", "In meV per magnetic atom, the energy along a less that along c is made of +0.0003 from spin–orbit coupling in second variation with smearing, +0.0010 from removing the smearing and −0.0155 from the dipolar fields between the atoms (without a sample's shape). Half the change in each element's spin–orbit energy is Ti +0.0050, Co −0.0001, Zn −0.0046. That splits what two elements cause together equally between them, and would add up to the first part if second order were exact. The shares leave out what removing the smearing adds, so they are at best a rough guide to which element causes the anisotropy.", "Orbital moments are means over a site's atoms, projected on orthogonalised (Löwdin) atomic orbitals, in second variation, and positive where parallel to the atom's spin.", "The elements' parts nearly cancel, so second variation may be far off a self-consistent result.", "The dipolar part is summed over the spin density of the run without spin–orbit coupling. It leaves out each atom's field on itself, taking an atom to be all the points that lie nearest to it. With touching spheres as the atoms, it would be −0.0156 meV per magnetic atom, in place of −0.0155.", "In its projected form, r²SCAN sees the spin density only along the direction that is being tested, so a tilt of the spins away from that direction has no exchange field.", "The finest k-mesh has 1,296 points. The directions' energies are summed on it by tetrahedra, which have no smearing but converge more slowly with the k-mesh. The density, the spin and orbital moments and the elements' shares have a Gaussian smearing of 0.1 eV. The PAW data and the cutoff, of 561 eV, are the defaults of the DFT code."]}, "run_times": {"this_property": ["r²SCAN single point (20 atoms, 162 k-points, spin-polarised): 14 s on 8 vCPUs (AMD EPYC).", "NumPy and SciPy, dipolar sum over the spin density: 3 s on 8 vCPUs (AMD EPYC).", "r²SCAN single point with force-theorem magnetic anisotropy, continued from the converged state, 2 runs (20 atoms, 162 k-points, spin-polarised): 1.9 min and 4.4 min (1,296-point k-mesh for the non-self-consistent bands) on 8 vCPUs (AMD EPYC).", "Together these used 53 vCPU-minutes."]}}